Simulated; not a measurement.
{"formula": "ZrPtSb", "space_group": "Pnma", "property": "Bader charges", "method": {"name": "r²SCAN, with Bader's analysis of the density", "program": "our DFT code", "known_error": "In our tests on over 100 crystals, our DFT code's and VASP's mean charges of an element differed by 0.01 e in the median, and by about 0.3 e at most, in perchlorates, where our DFT code's match a calculation with all the electrons."}, "notes": ["A Bader charge is not an oxidation state: in a salt it's usually smaller, and in an alloy it also counts how the atoms share the space.", "Our own script averages the atoms' charges, and gives any maximum of the density on a bond between two like atoms of a non-metal or metalloid to those atoms.", "Electrons between the atoms, as in an electride, count as an atom's unless the density has a maximum there.", "The values leave out spin–orbit coupling."], "values": {"mean_charges_e": {"Zr": 1.59, "Pt": -1.46, "Sb": -0.13}, "mean_basin_volumes_Å3": {"Zr": 15.1, "Pt": 23.5, "Sb": 21.8}}, "structure": {"cell": {"a": 6.9, "b": 4.038, "c": 8.675}, "sites": [["Zr", "4c", -0.0016, 0.25, 0.1636], ["Pt", "4c", 0.2085, 0.25, 0.6084], ["Sb", "4c", 0.3158, 0.25, 0.9034]], "relaxed_in": "r²SCAN", "starting_structure": "a calculated one from the Alexandria database"}, "ground_state": {"method": "r²SCAN", "program": "our DFT code", "energy_above_hull_meV_per_atom": 184, "magnetic_order": "none"}, "run_times": {"this_property": ["Our DFT code, r²SCAN single point with Bader charges (12 atoms, 360 k-points): 37 s on 4 vCPUs (Intel Xeon)."]}}